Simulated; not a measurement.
{"formula": "BaGa2O4", "space_group": "P6_322", "property": "piezoelectric response", "method": {"name": "r²SCAN, from the Berry phases and stresses of strained cells, the Born charges and the vibrations at Γ, at 0 K", "program": "dft", "known_error": "In our tests of r²SCAN on three crystals like wurtzite, d₃₃ was 2 to 20% from the measured one, and a soft crystal's coefficients, or those whose electrons' and atoms' parts largely cancel, can be much further off."}, "notes": ["The remaining notes are on the crystal's structure and ground state.", "The gap in r²SCAN is typically 20 to 30% too narrow, by our tests."], "values": {"largest_longitudinal_e_C_per_m2": null, "largest_longitudinal_d_pC_per_N": null, "largest_shear_d_pC_per_N": null, "size_of_hydrostatic_d_pC_per_N": null, "largest_longitudinal_g_mV_m_per_N": null, "largest_thickness_coupling_k2_percent": null, "largest_shear_thickness_coupling_k2_percent": null, "largest_clamped_film_e31f_C_per_m2": null, "largest_harvesting_figure_GPa": null, "e_C_per_m2": null, "d_pC_per_N": null}, "structure": {"cell": {"a": 5.311, "c": 9.127}, "sites": [["Ba", "2b", 0, 0, 0.25], ["Ga", "4f", "1/3", "2/3", 0.0502], ["O", "2c", "1/3", "2/3", 0.25], ["O", "6g", 0.3314, 0, 0]], "relaxed_in": "r²SCAN", "starting_structure": "a calculated one from the Open Quantum Materials Database"}, "ground_state": {"method": "r²SCAN", "program": "dft", "energy_above_hull_meV_per_atom": 29, "magnetic_order": "none"}, "notes_on_the_results": {"notes": ["No reliable coefficients were found. A vibration at Γ is imaginary, at 78i cm⁻¹, so in r²SCAN the crystal would distort, unless zero-point motion or heat holds it. The response to a strain is given only at a minimum. That vibration's kinetic energy is 95% O. Moving the atoms along the vibration at 78i cm⁻¹ would lower the space group to C2, or further, depending on how its components are combined.", "The remaining notes are on the crystal's structure and ground state.", "The crystal lies 29 meV per atom above another structure of this formula, one built by analogy with a form of BaFe₂O₄, in space group Cmc2_1."]}, "run_times": {"this_property": ["r²SCAN DFPT Γ-point phonons, permittivity and Born charges with their ground state (14 atoms, 75 k-points, further k-points of its own for the field's response): 34 s on 16 vCPUs (AMD EPYC)."]}}